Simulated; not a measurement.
{"formula": "BaMgF6", "space_group": "C2/m", "property": "dielectric response", "method": {"name": "r²SCAN finite displacements for the vibrations and the Born charges, by forces and Berry phases, and HSE06 perturbation theory for the electronic permittivity, at 0 K, in its magnetic order", "program": "dft", "known_error": "In our tests of this method on magnetic insulators in which HSE06 gave a value, most of them with a U, the electronic permittivity was typically 5% from the measured one (12 crystals, whose mean errors reached 10%), and the static one typically 7% (15, many measured at room temperature, whose mean errors reached 21%)."}, "notes": ["Perturbation theory here doesn't take r²SCAN with spin, so the electronic permittivity is HSE06's, on the same structure.", "The indices and the reflectance, at normal incidence, hold well below the gap and above the vibrations, and the polarisability is by Clausius and Mossotti's relation. A single permittivity is a mean over directions, and the single index and the reflectance follow from the mean electronic permittivity. The principal indices are listed lowest first, and the birefringence is their spread.", "Tensors have x along a and y in the plane of a and b, and a Born tensor is that of the atom at its site's listed position, with a row for each direction of the field. An element's sites are numbered in the structure's order.", "The listed frequencies are harmonic, at Γ and transverse, with each degenerate set given once. Stability away from Γ wasn't calculated.", "The remaining notes are on the crystal's structure and ground state.", "Where the moments lie on non-metals, the gap in r²SCAN can be far narrower than a hybrid functional's.", "r²SCAN can choose the wrong magnetic order, or give one to a crystal that really has none."], "caution": "The crystal's structure or ground state is in some doubt; see the notes after the results.", "structure": {"cell": {"a": 6.707, "b": 8.022, "c": 4.368, "beta": 96.75}, "sites": [["Ba", "2a", 0, 0, 0], ["Mg", "2d", 0, 0.5, 0.5], ["F", "4i", 0.2215, 0, 0.5463], ["F", "8j", 0.0841, 0.3276, 0.8299]], "relaxed_in": "r²SCAN", "starting_structure": "a calculated one from the Alexandria database"}, "values": {"static_permittivity": 7.85, "electronic_permittivity": 2.68, "ionic_permittivity": 5.17, "refractive_index": 1.64, "principal_refractive_indices": [1.414, 1.438, 1.993], "birefringence": 0.58, "reflectance_below_the_gap": 0.058, "electronic_polarisability_Å3_per_formula_unit": 10.0, "static_permittivity_tensor": [[8.06, 0, -1.71], [0, 6.8, 0], [-1.71, 0, 8.68]], "electronic_permittivity_tensor": [[2.84, 0, -0.98], [0, 2.07, 0], [-0.98, 0, 3.13]], "born_charges_e": [{"site": "Ba", "mean": 2.7, "tensor": [[3.04, 0, 0.19], [0, 2.55, 0], [-0.71, 0, 2.51]]}, {"site": "Mg", "mean": 1.94, "tensor": [[1.22, 0, -0.73], [0, 1.69, 0], [1.03, 0, 2.9]]}, {"site": "F1", "mean": -1.34, "tensor": [[-1.49, 0, 0.42], [0, -0.85, 0], [0.37, 0, -1.69]]}, {"site": "F2", "mean": -0.49, "tensor": [[-0.32, 0.05, -0.08], [0.13, -0.63, -0.07], [-0.27, 0.02, -0.51]]}], "infrared_active_frequencies_cm-1": [99, 111, 122, 131, 188, 191, 223, 247, 355, 369, 414, 547], "permittivity_that_each_adds": [1.31, 0.81, 0.31, 0.52, 0.06, 0.44, 0.22, 0.89, 0.16, 0.3, 0.03, 0.12], "other_optical_frequencies_cm-1": [50, 97, 177, 183, 246, 276, 304, 394, 444], "highest_polar_longitudinal_frequency_cm-1": 590}, "ground_state": {"method": "r²SCAN", "program": "dft", "energy_above_hull_meV_per_atom": 87, "magnetic_order": "ferromagnetic", "kind_of_order_is_decided_in_this_method": false}, "notes_on_the_results": {"notes": ["Of the 5.17 that the ions add to the mean permittivity, 1.31 comes from the vibration at 99 cm⁻¹ (kinetic energy 54% F and 41% Ba), 0.89 from that at 247 cm⁻¹ (85% F) and 0.81 from that at 111 cm⁻¹ (64% F and 30% Ba). The polar vibrations' mean frequency, weighted by what each adds and taken over inverse squares, is 134 cm⁻¹.", "The lowest optical vibration's kinetic energy is 100% F, and the highest one's 60% Mg and 40% F.", "The structure's symmetry forbids piezoelectricity.", "For comparison, the crystal was relaxed again and calculated wholly in PBEsol. Its volume there is 1.0% smaller. Its gap on the k-mesh is then 0.91 eV. That gives a mean electronic permittivity of 4.01 and a static one of 10.4, with the lowest vibration at 54 cm⁻¹. That relaxation, and any run in PBEsol with phonons or Berry phases, count in this record's times, but not in its values.", "The remaining notes are on the crystal's structure and ground state.", "The magnetic order is undecided, since the lowest states are too close to rank with confidence.", "The gap depends on the order: in r²SCAN and on the same k-points, another state, with opposed spins and no net moment, has a gap that is 0.15 eV wider."]}, "run_times": {"this_property": ["r²SCAN finite-difference Γ-point phonons with their ground state (8 atoms, 128 k-points, spin-polarised): 2.0 min on 16 vCPUs (Intel Xeon).", "r²SCAN single point with Berry-phase polarisation, 5 runs (8 atoms, 252 k-points, spin-polarised): 19 to 40 s each on 4 vCPUs (Intel Xeon), summing to 2.5 min.", "r²SCAN single point with Berry-phase polarisation, 10 runs (8 atoms, 252 k-points, spin-polarised): 7 to 20 s each on 16 vCPUs, summing to 2.2 min.", "HSE06 single point (8 atoms, 36 k-points, spin-polarised): 16 s on 16 vCPUs (Intel Xeon).", "HSE06 DFPT permittivity and Born charges with their ground state (8 atoms, 36 k-points, further k-points of its own for the field's response, spin-polarised): 3.6 min on 16 vCPUs (Intel Xeon).", "PBEsol single point, 2 runs (8 atoms, spin-polarised): 12 s (96 k-points) and 18 s (360 k-points) on 4 vCPUs (Intel Xeon).", "PBEsol relaxation (8 atoms, 196 k-points, spin-polarised, 6 steps): 13 s on 16 vCPUs (Intel Xeon).", "PBEsol single point with band energies (8 atoms, 360 k-points, bands at 298 k-points, spin-polarised): 10 s on 16 vCPUs (Intel Xeon).", "PBEsol single point with band energies, 2 runs (8 atoms, 360 k-points, spin-polarised): 22 s (bands at 26 k-points) and 26 s (bands at 10 k-points) on 4 vCPUs (Intel Xeon).", "PBEsol DFPT Γ-point phonons, permittivity and Born charges with their ground state (8 atoms, 200 k-points, further k-points of its own for the field's response, spin-polarised): 49 s on 16 vCPUs (Intel Xeon).", "Together these used 2.7 vCPU-hours."]}}